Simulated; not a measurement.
{"formula": "MgNi9Al2", "space_group": "P4/mmm", "property": "magnetocrystalline anisotropy and orbital moments", "method": {"name": "r²SCAN with spin–orbit coupling, in the projected form, by second variation, summed by tetrahedra, without the spins' canting", "program": "dft", "known_error": "On 20 ferromagnetic metals in our tests, given their measured structures and orders, it had the measured easy direction for 16 and the anisotropy constant within a factor of two for 10, but another order can reverse its sign. r²SCAN has no unique form for spins that can tilt. On 60 random magnets with small cells, in the DFT code but with smearing, older PAW data and coarser k-meshes, the spin–orbit part in its multicollinear form, which we trust less, differed from the projected form's by a median of 21%, and had the other sign for 6."}, "notes": ["The anisotropy is for 0 K, and includes the dipolar energy. We haven't tested the orbital moments against measurements.", "An element's sites are numbered as they come in the structure.", "The remaining notes are on the crystal's structure and ground state.", "r²SCAN can give a metal moments that are too large, or that the real one lacks, and can choose the wrong order."], "caution": "Some of these results are doubtful; see the notes after them.", "structure": {"cell": {"a": 3.558, "c": 10.628}, "sites": [["Mg", "1a", 0, 0, 0], ["Ni", "1c", 0.5, 0.5, 0], ["Ni", "2e", 0, 0.5, 0.5], ["Ni", "2h", 0.5, 0.5, 0.3364], ["Ni", "4i", 0, 0.5, 0.1736], ["Al", "2g", 0, 0, 0.3355]], "relaxed_in": "r²SCAN", "starting_structure": "a calculated one from the Alexandria database"}, "values": {"anisotropy_constant_MJ_per_m3": 0.024, "anisotropy_energy_meV_per_magnetic_atom": 0.0022, "easy_axis": "c", "direction_is_clear_of_the_k_point_error": false, "spin_magnetisation_T": 0.28, "orbital_moments_μB": {"spins along c": {"Ni1": 0.031, "Ni2": 0.022, "Ni3": 0.021, "Ni4": 0.027}, "spins along a": {"Ni1": 0.032, "Ni2": 0.018, "Ni3": 0.023, "Ni4": 0.027}}}, "ground_state": {"method": "r²SCAN", "program": "dft", "energy_above_hull_meV_per_atom": 32, "magnetic_order": "ferromagnetic"}, "notes_on_the_results": {"notes": ["Spin–orbit coupling is added to the collinear state by second variation. In r²SCAN the spin moments within atomic spheres are Ni1 0.49, Ni2 0.37, Ni3 0.41, Ni4 0.45, Al −0.03 μB.", "The easy axis comes out as c. Spins at right angles to it, along a, cost 0.0022 meV per magnetic atom more, so K = 0.0237 MJ/m³, to within about 0.0241 from the k-points and how they are summed. K is too near its error, so which direction is easier isn't settled.", "In meV per magnetic atom, the energy along a less that along c is made of +0.0017 from spin–orbit coupling in second variation with smearing, +0.0005 from removing the smearing and +0.0000 from the dipolar fields between the atoms (without a sample's shape). Half the change in each element's spin–orbit energy is Mg +0.0000, Ni +0.0018, Al +0.0000. That splits what two elements cause together equally between them, and would add up to the first part if second order were exact.", "Orbital moments are means over a site's atoms, projected on orthogonalised (Löwdin) atomic orbitals, in second variation, and positive where parallel to the atom's spin.", "The anisotropy field 2|K|/M would be 0.215 T and the hardness 0.62, but no field, magnetic hardness or energy product is given as a value, since K's sign isn't settled.", "The dipolar part is summed over the spin density of the run without spin–orbit coupling. It leaves out each atom's field on itself, taking an atom to be all the points that lie nearest to it.", "In its projected form, r²SCAN sees the spin density only along the direction that is being tested, so a tilt of the spins away from that direction has no exchange field. Symmetry lets the spins cant when they lie along some of these directions. The projected form leaves out the energy of that canting, which can exceed the whole anisotropy, and reverse its sign.", "The finest k-mesh has 2,304 points. The directions' energies are summed on it by tetrahedra, which have no smearing but converge more slowly with the k-mesh. The density, the spin and orbital moments and the elements' shares have a Gaussian smearing of 0.1 eV. The PAW data and the cutoff, of 528 eV, are the defaults of the DFT code."]}, "run_times": {"this_property": ["r²SCAN single point (12 atoms, 288 k-points, spin-polarised): 35 s on 4 vCPUs (Intel Xeon).", "NumPy and SciPy, dipolar sum over the spin density: 8 s on 4 vCPUs (Intel Xeon).", "r²SCAN single point with force-theorem magnetic anisotropy, continued from the converged state (12 atoms, 288 k-points, 2,304-point k-mesh for the non-self-consistent bands, spin-polarised): 5.0 min on 4 vCPUs (Intel Xeon).", "Together these used 23 vCPU-minutes."]}}